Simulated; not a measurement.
{"formula": "Ag3Au4Al", "space_group": "P4/mmm", "property": "optical response and colour of a metal", "method": {"name": "r²SCAN", "program": "dft", "known_error": "In our tests on 21 metals, its reflectance near 633 nm missed the measured one by 4 percentage points in the median, but by 19 to 28 in copper, TiN and AuAl₂, and in an earlier test by 38 in VN."}, "notes": ["The spectrum is that of independent particles, without local fields or spin–orbit coupling. The free electrons' damping isn't calculated, but taken as 0.1 eV. The transitions between bands are smeared by 0.1 eV, and their lifetimes, which would smooth peaks and dips, are left out.", "A reflectance is a flat surface's at normal incidence, and the colour is that of its mirror reflection in daylight. They and ε are means over polarisations. The film is free-standing and has that mean ε, and the sunlight is AM1.5G. The sphere is far smaller than the wavelength, and a value for a range is a mean over photon energy.", "r²SCAN puts the filled d bands of Ag and Au too high, so any transitions from them begin too low, in a true metal by some tenths of an eV.", "The lowest plasmon is taken as the first energy at which ε₁ rises through zero with an ε₂ under 2, or under 5 if that zero is sharp."], "values": {"unscreened_plasma_energy_of_free_electrons_eV": 7.39, "least_unscreened_plasma_energy_over_polarisations_eV": 6.96, "polarisation_of_plasmon_and_onset": "none, as they are those of the mean ε", "lowest_plasmon_eV": null, "interband_onset_eV": null, "reflectance_percent": {"450 nm": 68, "550 nm": 83, "633 nm": 82, "650 nm": 82}, "permittivity_at_633_nm": {"ε1": -20, "ε2": 11}, "interband_ε2": {"0.5 eV": 92, "0.75 eV": 51, "1 eV": 30, "1.25 eV": 17, "1.5 eV": 17, "2 eV": 9.9, "3 eV": 5.1, "5 eV": 4.1}, "plasmonic_quality_−ε1/ε2_at_633_nm": 1.8, "colour_CIELAB": {"L*": 93, "a*": -4, "b*": 10, "C*": 11}, "sunlight_absorbed_by_an_opaque_piece_percent": 18, "daylight_through_a_10_nm_film_percent": 35, "width_of_hyperbolic_range_eV": 0.0, "absorption_of_a_small_sphere_in_water_um2_per_um3": {"400 to 700 nm": 25, "700 to 1350 nm": 2.2}, "mean_interband_ε2_from_800_to_2500_nm": 36}, "structure": {"cell": {"a": 2.971, "c": 15.455}, "sites": [["Ag", "1a", 0, 0, 0], ["Ag", "2g", 0, 0, 0.2575], ["Au", "2h", 0.5, 0.5, 0.1288], ["Au", "2h", 0.5, 0.5, 0.392], ["Al", "1b", 0, 0, 0.5]], "relaxed_in": "r²SCAN", "starting_structure": "a calculated one from the Alexandria database"}, "ground_state": {"method": "r²SCAN", "program": "dft", "energy_above_hull_meV_per_atom": 16, "magnetic_order": "none"}, "notes_on_the_results": {"notes": ["The free electrons' plasma energy is 7.39 eV (7.6 across c and 7.0 along c). The mean ε₁ first rises through zero at 6.15 eV, but with an ε₂ of 3.5 that is too damped to count as a plasmon. With such a loss a zero counts only if its width is under a fifth of its energy, and this one's width is more than that energy. The mean ε has no plasmon up to 22 eV.", "Up to 8 eV, the mean ε₂ of the transitions between bands has a local peak of 5.1 at 3.5 eV. It is already over 1 at 0.3 eV, the lowest energy that is looked at, so no onset is given.", "At 633 nm, depending on the polarisation, it reflects 85% across c and 77% along c, a contrast of 8 points.", "The absorption of a small sphere of it in water has no strong, clear peak between 0.5 and 5 eV, but rises to 88 μm² per μm³ by 5 eV. The sphere's plasmon needs ε₁ near −3.5 and a small ε₂.", "From 6.10 eV to 6.18 eV, ε₁ is negative for one polarisation and positive for another. But to count as hyperbolic it has to be larger in size than ε₂ in both, and no such range is 0.05 eV wide. Within that stretch it comes nearest at 6.13 eV, where ε is −0.04 + 3.5i across c and 0.03 + 3.5i along c."]}, "run_times": {"this_property": ["r²SCAN single point with independent-particle optics (8 atoms, 400 k-points, 112 bands, k·p interpolation between the k-points): 92 s on 4 vCPUs (AMD EPYC)."]}}